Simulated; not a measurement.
{"formula": "AgCuPO4", "space_group": "Pbca", "property": "band gap", "method": {"name": "HSE06, without phonons or spin–orbit coupling", "program": "dft", "known_error": "In our tests on nine magnetic oxides of copper, HSE06's gap was always wider than the measured one, by 1.4 eV on average."}, "notes": ["HSE06's band edges were sought on its k-mesh, at points where the ground state's bands lie at or near their edges, and where its own levels pointed to a narrower gap. So a place that symmetry doesn't fix is usually taken from those bands, and is only rough.", "Excitations within a partly filled d shell can absorb light far below this gap.", "Coordinates of k are in the reciprocal axes of the conventional cell.", "The remaining notes are on the crystal's structure and ground state.", "r²SCAN binds monovalent Cu in oxides too weakly against divalent Cu and the metal, by about 0.1 eV for each Cu atom in our test against measurement. So it makes Cu₂O unstable against CuO and Cu, though the real one is stable.", "r²SCAN can choose the wrong magnetic order, or give one to a crystal that really has none."], "values": {"band_gap_eV": 3.16, "gap_type": "indirect, but nearly direct", "valence_top_at": "Γ", "conduction_bottom_at": "near k = (0, 0.33, 0)", "least_direct_gap_eV": 3.18, "least_direct_gap_at": "Γ", "sizes_of_the_largest_moments_within_atomic_spheres_μB": {"Cu": 0.77}}, "structure": {"cell": {"a": 5.631, "b": 7.568, "c": 15.859}, "sites": [["Ag", "8c", 0.1356, 0.1744, 0.2166], ["Cu", "8c", 0.1139, 0.6815, 0.5234], ["P", "8c", 0.0964, 0.5196, 0.8893], ["O", "8c", 0.0431, 0.6563, 0.1126], ["O", "8c", 0.0518, 0.1639, 0.5639], ["O", "8c", 0.139, 0.5797, 0.7988], ["O", "8c", 0.1658, 0.5035, 0.4377]], "relaxed_in": "r²SCAN", "starting_structure": "a measured one from the Crystallography Open Database"}, "ground_state": {"method": "r²SCAN", "program": "dft", "energy_above_hull_meV_per_atom": 6, "band_gap_eV": 1.23, "magnetic_order": "antiferromagnetic"}, "notes_on_the_results": {"notes": ["At their nearest, the two edges' k-points lie 0.28 Å⁻¹ apart."]}, "run_times": {"this_property": ["HSE06 single point with band energies (56 atoms, 12 k-points, bands at 8 k-points, spin-polarised): 2.3 min on 32 vCPUs (AMD EPYC)."]}}